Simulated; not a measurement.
{"formula": "BaO", "space_group": "Fm-3m", "property": "point defect", "of": {"defect": "Cl on O's site"}, "method": {"name": "HSE06 supercell at one k-point, with the atoms held where r²SCAN left them after a search in PBEsol, and corrected for its size", "program": "VASP 6.6.1, with our DFT code for the band gap and the permittivities, and pydefect 0.10.1 for the correction", "known_error": "Twenty donors' levels were 0.13 eV from measured ones on average, but the eight deeper than 0.1 eV were 0.3 off and the worst 1.2."}, "notes": ["Charges from +1 to −1 were calculated, in a supercell of 54 atoms whose images lie 11.8 Å apart. There, at one mean-value k-point, away from Γ, VASP relaxed seven defect structures with PBEsol, and then, with r²SCAN, the best at each charge that the defect held. A relaxation stops, often at its first step in the second functional, once it is predicted to gain under 4 meV more in the first or 8 meV in the second, and that gain is counted. One that runs out of steps may have up to 50 meV left. The size correction (after Kumagai and Oba) uses a static permittivity of 59.", "Only the nearest neighbours are listed, so longer bonds may be left out.", "The remaining notes are on the crystal's structure and ground state.", "The gap in r²SCAN is typically 20 to 30% too narrow, by our tests."], "caution": "Some of these results are doubtful; see the notes after them.", "structure": {"cell": {"a": 5.544}, "sites": [["Ba", "4a", 0, 0, 0], ["O", "4b", 0.5, 0.5, 0.5]], "relaxed_in": "r²SCAN", "starting_structure": "a measured one from the Crystallography Open Database"}, "values": {"host_band_gap_eV": 3.32, "stable_charges": [1, 0], "transition_levels": [{"charges": "+1/0", "above_valence_band_eV": 3.32, "below_conduction_band_eV": 0.0, "kind": "shallow donor"}]}, "ground_state": {"method": "r²SCAN", "program": "our DFT code", "energy_above_hull_meV_per_atom": 0, "magnetic_order": "none"}, "notes_on_the_results": {"notes": ["VASP then ran HSE06 on two of the defect's structures and on the perfect cell, with the atoms held. Those are the states that were stable in r²SCAN or might become so, and the hybrid hasn't tested any other charge. The valence-band top is the perfect cell's highest level, moved by r²SCAN's step from its k-point to the true top, and the gap of 3.3 eV is HSE06's by our DFT code.", "As the Fermi level rises through the gap, the defect's charge goes from +1 to 0. (+1/0) is shallow: no deeper state of its electron was found, and a hydrogen-like model with a calculated band mass of 0.47 free-electron masses binds it by under 0.01 eV. No negative state was found to be stable in the gap.", "Counting from the valence-band top, the study from r²SCAN's energies, in the same gap, has (+1/0) shallow, under 0.01 eV from the conduction-band bottom by a hydrogen-like model.", "At a charge of +1, it has 6 Ba at 3.00 Å, where O had 6 Ba at 2.77 Å.", "In HSE06 some of the charge is in a band at a charge of 0, so that state is left out.", "At a charge of −1 the extra electrons spread widely from each of the search's usual starting structures that settled in PBEsol, whose conduction band lies too low. So three distorted starting structures were relaxed again at a k-point where that band lies 0.32 eV higher. None gave a settled structure with those electrons localised in the gap. A DX centre isn't ruled out.", "These further numbers aren't settled. A state at a charge of 0 isn't counted, since some of the charge is in a band. If it is counted, then by HSE06's own states, at +1 and 0, (+1/0) lies 0.13 eV inside the conduction band. The energy of so spread an electron depends on the cell. At its one k-point, the perfect crystal's lowest empty level lies 0.37 eV above the conduction-band bottom, and the electron gains up to 0.11 eV by exchange with itself.", "A shallow level's depth isn't the hybrid's own, since the model takes its mass and permittivity from the study in r²SCAN. HSE06 often makes so wide a gap too narrow, by a few tenths of an eV or, in the widest, by over 2 eV, so levels may lie further from one edge or both than is given, and one just inside the true gap may be missed."]}, "run_times": {"this_property": ["Our DFT code, r²SCAN single point (2 atoms, 6×6×6 k-mesh): 3 s on 4 vCPUs (Intel Xeon).", "Our DFT code, HSE06 single point (2 atoms, 6×6×6 k-mesh): 3 s on 16 vCPUs (AMD EPYC).", "Our DFT code, r²SCAN single point with band energies (2 atoms, 432 k-points, bands at 4 k-points): 3 s on 4 vCPUs (Intel Xeon).", "Our DFT code, r²SCAN DFPT Γ-point phonons, permittivity and Born charges with their ground state (2 atoms, 7×7×7 k-mesh, further k-points of its own for the field's response): 7 s on 4 vCPUs (Intel Xeon).", "pydefect, finite-size charge corrections, 7 runs: 2 to 3 s each on 4 vCPUs (AMD EPYC), summing to 15 s.", "Its runs, timed or not, include those on the perfect crystal, and the semilocal search for the defect's structures."]}}